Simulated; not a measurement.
{"formula": "Sr2RhIr", "space_group": "Cm", "property": "relaxed structure and formation energy", "method": {"name": "r²SCAN+rVV10", "program": "dft", "known_error": "On layered crystals in our tests, it missed measured formation enthalpies by 0.08 eV per atom and volumes by 1.9% on average. Its competing phases and elements may have used any of our builds. Put on one zero, their energies agreed within 0.13 meV per atom in nine of ten, but about one magnetic run in fifty ended in another state."}, "notes": ["The values with spin–orbit coupling rest on a further run, with no atom moved and the spins started along c. All the others leave it out.", "The hull is built from a list of measured and predicted phases of these elements, in the same method. Most of those were relaxed by a learned potential and then loosely by DFT, which in a few left the potential's cell as it was.", "In our tests the cohesive energies of 22 transition metals missed by 0.4 eV per atom on average, and a compound carries its elements' errors in proportion.", "The states at the Fermi level are averaged over about 0.1 eV.", "A label such as Sr1 counts that element's sites, in the structure's order.", "The formation energy is relative to fcc Sr (ferromagnetic in r²SCAN+rVV10, unlike the real metal; the moments lower that metal by about 8 meV per Sr atom), fcc Rh and fcc Ir.", "Our list of phases has no other structure of this formula, so none was compared.", "The magnetic orders were compared without spin–orbit coupling, which is strong on Rh and Ir, and can change which is lowest.", "r²SCAN+rVV10 can give a metal moments that are too large, or that the real one lacks, and can choose the wrong order."], "caution": "Some of these results are doubtful; see the notes after them.", "values": {"formation_energy_eV_per_atom": -0.201, "energy_above_hull_meV_per_atom": 59, "cohesive_energy_eV_per_atom": 4.53, "band_gap_eV": 0.0, "states_at_fermi_level_per_eV_per_atom": 0.78, "unenhanced_sommerfeld_coefficient_mJ_per_K2_per_mol_of_atoms": 1.83, "density_g_per_cm3": 5.98, "volume_Å3_per_atom": 32.64, "magnetic_order": "antiferromagnetic", "kind_of_order_is_decided_in_this_method": false, "net_moment_μB_per_formula_unit": 0.0, "formation_energy_with_spin_orbit_eV_per_atom": -0.199, "band_gap_with_spin_orbit_eV": 0.0, "states_at_fermi_level_with_spin_orbit_per_eV_per_atom": 0.77, "dimensions_of_bonding": 2, "is_polar": true, "nearest_neighbours_Å": {"Rh–Ir": 2.45, "Sr–Ir": 3.18, "Sr–Rh": 3.18}, "neighbours": {"Sr1": "3 Rh (2 at 3.18 and 1 at 3.24 Å) and 3 Ir (2 at 3.18 and 1 at 3.24 Å)", "Sr2": "3 Ir (2 at 3.18 and 1 at 3.24 Å) and 3 Rh (2 at 3.19 and 1 at 3.24 Å)", "Rh": "3 Ir (1 at 2.45 and 2 at 2.50 Å) and 6 Sr (2 at 3.18, 2 at 3.19 and 2 at 3.24 Å)", "Ir": "3 Rh (1 at 2.45 and 2 at 2.50 Å) and 6 Sr (4 at 3.18 and 2 at 3.24 Å)"}, "lowest_mixture_of_other_formulas": [{"formula": "SrIr", "space_group": "P6_3/mmc", "share_of_atoms": 0.5, "formation_energy_eV_per_atom": -0.297, "structure_is_by_analogy": true}, {"formula": "SrRh2", "space_group": "Fd-3m", "share_of_atoms": 0.281, "formation_energy_eV_per_atom": -0.263, "structure_is_from": "the Materials Project"}, {"formula": "Sr5Rh2", "space_group": "C2/c", "share_of_atoms": 0.219, "formation_energy_eV_per_atom": -0.172, "structure_is_from": "Alexandria"}], "energy_above_that_mixture_meV_per_atom": 59}, "structure": {"cell": {"a": 7.513, "b": 4.271, "c": 8.501, "beta": 106.82}, "sites": [["Sr", "2a", 0, 0, 0], ["Sr", "2a", 0.1623, 0, 0.4961], ["Rh", "2a", 0.4181, 0, 0.2477], ["Ir", "2a", 0.7441, 0, 0.2484]], "relaxed_in": "r²SCAN+rVV10", "before_relaxation": {"source": "a calculated one from the Alexandria database", "space_group": "Cm", "cell": {"a": 7.684, "b": 4.301, "c": 8.478, "beta": 107.44}, "sites": [["Sr", "2a", 0, 0, 0], ["Sr", "2a", 0.1625, 0, 0.4906], ["Rh", "2a", 0.4195, 0, 0.2449], ["Ir", "2a", 0.741, 0, 0.2456]]}}, "notes_on_the_results": {"notes": ["DFT reaches this structure both by itself and after a learned potential has taken the relaxation's first steps. No distortion of lower symmetry was looked for, except any that an order of spins or orbitals brings, so the crystal may be unstable against one.", "The crystal's structure is within 0.1 Å of space group R3m.", "The strongest bonds, judged by their lengths, form layers, and the shortest contact between those is Sr–Sr at 4.78 Å.", "The magnetic order is undecided, since the lowest states are too close to rank with confidence."]}, "run_times": {"relaxation_and_ground_state": ["The learned potential PET-MAD, first guess at the structure, which DFT may not use (4 atoms): 13 s on 4 vCPUs (AMD EPYC).", "r²SCAN+rVV10 single point, 5 runs (4 atoms): from 12 s (324 k-points, light settings) to 40 s (384 k-points, spin-polarised, light settings) on 4 vCPUs (Intel Xeon), summing to 1.8 min.", "r²SCAN+rVV10 single point, 14 runs (spin-polarised, light settings): from 9 s (8 atoms, 162 k-points) to 62 s (16 atoms, 96 k-points) on 16 vCPUs (AMD EPYC), summing to 6.7 min.", "r²SCAN+rVV10 relaxation, 11 runs: from 15 s (4 atoms, 288 k-points, 8 steps) to 5.9 min (8 atoms, 960 k-points, spin-polarised, 8 steps) on 16 vCPUs (AMD EPYC), summing to 20 min.", "r²SCAN+rVV10 single point (4 atoms, 324 k-points, spin-polarised, light settings): 1.8 min on 4 vCPUs (Intel Xeon).", "r²SCAN+rVV10 single point with band energies (8 atoms, 960 k-points, bands at 274 k-points, spin-polarised): 98 s on 16 vCPUs (AMD EPYC).", "r²SCAN+rVV10 single point with density of states (8 atoms, 98 k-points, 784-point k-mesh for the density of states, spin-polarised): 17 s on 16 vCPUs (AMD EPYC).", "r²SCAN+rVV10+SOC single point with density of states (8 atoms, 98 k-points, 784-point k-mesh for the density of states): 69 s on 16 vCPUs (AMD EPYC).", "Together these used 8.1 vCPU-hours."]}}